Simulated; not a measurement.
{"formula": "AgMgIrF6", "space_group": "P-31c", "property": "lattice thermal conductivity", "of": {"temperature_K": 600}, "method": {"name": "the phonons' Boltzmann equation with three-phonon, four-phonon and isotope scattering, and wave-like tunnelling between branches, on forces from r²SCAN", "program": "The DFT code, phono3py 4.13 and FourPhonon 1.3, with our own scripts for the force constants", "known_error": "In our test of r²SCAN near 300 K on 7 crystals with such strongly damped phonons, it was typically a factor of 1.4 from the measured value, and mostly too low."}, "notes": ["The crystal is taken as perfectly ordered, and any mixing of its elements on one kind of site, as in a solid solution, would usually lower the conductivity, and greatly if their masses differ widely.", "The conductivity is a mean over directions, for the perfect lattice as it is at 0 K, whether or not that survives to this temperature.", "The force constants were fitted to the forces in 78 randomly displaced supercells, with Born charges found by perturbation theory with r²SCAN.", "The strongest bonds set the cubic forces' share, which says little of a loosely held atom.", "The carriers' medians are weighted by the heat that each mode carries, and that of the free path needn't be the product of the other two. These medians follow whichever modes still carry the heat, so more scattering can raise them.", "The carriers' speed along a direction is only its part that way, and the figures that name no direction are of the mean.", "Branches are counted from the lowest at each wavevector.", "The phonons' mesh has 405 wavevectors, and a listed mode's share of the heat is that of all its equivalent wavevectors together. The modes nearest Γ also stand for the longer waves that the mesh misses, so their shares, and those of the lowest frequencies, depend on the mesh. The four-phonon rates are sampled at random, so the lifetime and share of a mode that is scattered mostly that way can be far off.", "Tunnelling between branches is in the conductivity, and is left out of the shares of the heat and of the medians.", "Wavevectors q are in the reciprocal axes of the conventional cell.", "The values leave out spin–orbit coupling.", "The remaining notes are on the crystal's structure and ground state.", "r²SCAN puts Cu's and Ag's filled d levels too high, so such a compound's gap is typically 1 to 2 eV too narrow, and can close.", "With spin–orbit coupling a gap in r²SCAN is usually too narrow, so it needn't be nearer the real one than the gap without."], "caution": "Some of these results are doubtful; see the notes after them.", "structure": {"cell": {"a": 5.311, "c": 10.401}, "sites": [["Ag", "2b", 0, 0, 0], ["Mg", "2c", "1/3", "2/3", 0.25], ["Ir", "2d", "2/3", "1/3", 0.25], ["F", "12i", 0.0028, 0.3584, 0.1488]], "relaxed_in": "r²SCAN", "starting_structure": "a calculated one from the Alexandria database"}, "values": {"conductivity_W_per_m_K": 1.1, "conductivity_by_axis_W_per_m_K": {"a": 1.4, "b": 1.4, "c": 0.57}, "isotopically_pure_conductivity_W_per_m_K": 1.1, "conductivity_in_100_nm_grains_W_per_m_K": 1.0, "conductivity_by_axis_within_one_100_nm_grain_W_per_m_K": {"a": 1.3, "b": 1.3, "c": 0.53}, "frequency_below_which_heat_is_carried_in_100_nm_grains_cm-1": {"50%": 47, "90%": 170}, "percent_of_heat_by_the_lowest_three_branches_in_100_nm_grains": 51, "lattice_thermal_diffusivity_mm2_per_s": 0.39, "isochoric_heat_capacity_MJ_per_m3_K": 2.8, "heat_carriers": {"median_free_path_nm": 3.8, "median_speed_km_per_s": 1.7, "median_lifetime_ps": 2.3, "percent_of_heat_capacity_that_carries_half_the_heat": 1.7}, "heat_carriers_along_the_best_direction": {"median_speed_km_per_s": 1.3, "median_lifetime_ps": 2.2, "percent_of_heat_capacity_that_carries_half_the_heat": 1.1}, "heat_carriers_along_the_worst_direction": {"median_speed_km_per_s": 1.3, "median_lifetime_ps": 3.3, "percent_of_heat_capacity_that_carries_half_the_heat": 0.44}, "frequency_below_which_heat_is_carried_cm-1": {"50%": 44, "90%": 163}, "percent_of_heat_by_frequency_cm-1": {"0 to 25": 18, "25 to 50": 39, "50 to 75": 20, "75 to 100": 4, "100 to 125": 4, "125 to 150": 3, "150 to 175": 3, "175 to 200": 2, "200 to 225": 2, "over 225": 5}, "percent_of_heat_by_branch": {"1": 15, "2": 17, "3": 23, "4": 9, "5": 6, "6": 7, "7 to 54": 23}, "modes_that_carry_the_most_heat": [{"branch": 3, "at": "q = (1/9, 0, 0)", "equivalent_wavevectors": 6, "frequency_cm-1": 33, "speed_km_per_s": 3.9, "lifetime_ps": 8.2, "percent_of_heat": 8.2}, {"branch": 3, "at": "q = (1/9, 0, 1/5)", "equivalent_wavevectors": 12, "frequency_cm-1": 38, "speed_km_per_s": 3.5, "lifetime_ps": 3.3, "percent_of_heat": 4.3}, {"branch": 1, "at": "q = (1/9, 0, 1/5)", "equivalent_wavevectors": 12, "frequency_cm-1": 15, "speed_km_per_s": 1.5, "lifetime_ps": 15, "percent_of_heat": 3.5}, {"branch": 2, "at": "q = (1/9, 0, 1/5)", "equivalent_wavevectors": 12, "frequency_cm-1": 18, "speed_km_per_s": 1.9, "lifetime_ps": 9.2, "percent_of_heat": 3.5}, {"branch": 3, "at": "q = (0, 0, 1/5)", "equivalent_wavevectors": 2, "frequency_cm-1": 19, "speed_km_per_s": 2.9, "lifetime_ps": 17, "percent_of_heat": 2.6}, {"branch": 2, "at": "q = (1/9, 0, 0)", "equivalent_wavevectors": 6, "frequency_cm-1": 16, "speed_km_per_s": 2.0, "lifetime_ps": 9.8, "percent_of_heat": 2.5}, {"branch": 1, "at": "q = (1/9, 0, 2/5)", "equivalent_wavevectors": 12, "frequency_cm-1": 21, "speed_km_per_s": 1.4, "lifetime_ps": 11, "percent_of_heat": 1.9}, {"branch": 2, "at": "q = (1/9, 1/9, 0)", "equivalent_wavevectors": 6, "frequency_cm-1": 26, "speed_km_per_s": 1.9, "lifetime_ps": 11, "percent_of_heat": 1.9}], "heat_capacity_weighted_anharmonic_linewidth_percent_of_frequency": 7.6, "that_linewidth_without_four_phonon_scattering_percent": 4.9, "cubic_forces_at_classical_thermal_displacements_percent_of_harmonic": 27, "four_phonon_percent_of_heat_carrying_phonons_scattering": 26, "tunnelling_percent_of_conductivity": 35}, "ground_state": {"method": "r²SCAN", "program": "dft", "energy_above_hull_meV_per_atom": 59, "magnetic_order": "none"}, "notes_on_the_results": {"notes": ["The conductivity would be 25% higher without four-phonon scattering, and unchanged in the relaxation-time approximation.", "Our own correction for the longest sound waves, which phono3py's mesh samples poorly, gives 8% of the conductivity.", "The grains' walls are taken to scatter every phonon. The conductivity in grains includes 0.38 W/(m K) of tunnelling, which was calculated again with the walls' scattering added to the modes' widths. The values by axis within one grain include tunnelling.", "Tunnelling isn't calculated again for the mean values without four-phonon scattering and with one isotope of each element, but is held at 0.38 W/(m K).", "By the fitted force constants, the lowest optical mode at Γ is 42 cm⁻¹, moving the atoms mostly perpendicular to c, with 60% of its kinetic energy on Ir and 34% on F; and the lowest mode of the waves that double the cell, at A, is 26 cm⁻¹, moving the atoms mostly perpendicular to c, with 47% of its kinetic energy on Ir, 28% on F and 19% on Ag. Under 40 cm⁻¹ the fit can be off by tens of cm⁻¹, and can hide a weak instability. A mode can be low because its atoms are heavy, so these shares needn't show which atom is held most loosely.", "At 600 K its phonons are strongly damped. Heat then also shifts their frequencies, which is left out, and can change the value by a third or more.", "A separate calculation of its harmonic spectrum, by frozen waves, found no imaginary mode at its own wavevectors."]}, "run_times": {"this_property": ["Drawing of randomly displaced supercells: 1 s on 4 vCPUs (AMD EPYC).", "r²SCAN single point, 42 runs: from 20 s (54 atoms, 3 k-points) to 56 s (90 atoms, 2 k-points) on 4 vCPUs (Intel Xeon), summing to 28 min.", "r²SCAN single point, 40 runs: from 8 s (72 atoms, 6 k-points) to 36 s (90 atoms, 2×2×2 k-mesh) on 16 vCPUs, summing to 11 min.", "r²SCAN DFPT permittivity and Born charges with their ground state (18 atoms, 75 k-points, further k-points of its own for the field's response): 36 s on 16 vCPUs (Intel Xeon).", "phono3py and FourPhonon, phonon Boltzmann transport with three-phonon scattering and randomly sampled four-phonon processes, after a fit of force constants to given forces (18 atoms, 405 three-phonon q-points): 3.8 min on 16 vCPUs (AMD EPYC).", "Together these used 6.0 vCPU-hours."]}}